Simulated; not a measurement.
{"material": "amorphous SiO₂/largely crystalline HfO₂ with an oxide layer of 75% Be and 25% Y", "family": "dipole layers between amorphous silica and largely crystalline hafnia", "design": {"dopant": "Be", "codopant": "Y", "share": 25}, "added_cations_1e14_per_cm2": {"Be": 5.44, "Y": 1.81}, "method": "Learned potentials made this structure. NEP89 quenched the two films, and PET-MAD relaxed them, and then, with every mass set to 25 u, melted the middle of the stack at 5000 K, held it at 3200 K for 4.5 ps, cooled it to 1400 K in 9 ps and then to 100 K, and relaxed it. r²SCAN at 500 eV (PAW, Γ point, dipole correction) then relaxed it for up to 12 steps, towards 0.12 eV/Å. Atoms tagged 0 stayed where the potentials put them, and those tagged 2 moved as one body. The undoped stacks' and crystalline oxides' values were calculated beforehand in the DFT code, with the same PAW files. A threshold shift is the vacuum step of a blank, which is the same stack with a layer of HfO₂, less this stack's.", "check_against_measurements": "This method missed its check: for six elements, differences between mean shifts were 0.32 V off, where 0.25 was allowed and predicting no change gives 0.44. That supports a large change's direction, and not its size. The other quantities are unchecked. No measured shift was compared for Be. Measured with Y alone, in other stacks: −0.14 V for 0.1 nm of its oxide, and −0.22 V for 0.7 nm (Zheng et al., IEEE Transactions on Electron Devices, 2022).", "limits": "There is no silicon channel, gate metal or fixed charge, and the layer was put at the interface by hand. The potentials have no explicit long-range electrostatics. PET-MAD's energies favour large dipoles more than r²SCAN's do, so it probably exaggerates differences between layers. The slab's free faces can set its gap. The melt's height is fixed by an assumed volume for each oxide, which the added thickness mostly repeats.", "note": "This is one small glass. Its step scatters from glass to glass by 0.6 to 1.2 V, depending on the layer, so only the mean of many is a prediction. A state's shares are as the DFT code divides it among the atoms, and another division would give other shares.", "zero_of_the_shifts": "The blank only adds HfO₂ to HfO₂, which should shift nothing, yet its vacuum step lies 0.26 ± 0.05 V from that of the stack with no layer, for an unknown cause. So the zero of these shifts is unsure by about that much, and those from the blank were mostly more negative than the measured ones. This layer's mean shift is negative from the blank and positive from the stack with no layer, so the calculation doesn't show which way it moves a threshold.", "threshold_shift_of_all_cells_V": {"mean": -0.084, "standard_error": 0.073, "cells": 128, "mean_from_the_stack_with_no_layer": 0.18}, "r2SCAN": {"vacuum_step_hafnia_less_silica_eV": -0.772, "slab_gap_eV": 4.486, "highest_filled_state_shares": {"O": 0.95, "Si": 0.0, "Hf": 0.05, "Be": 0.0, "Y": 0.0}, "lowest_empty_state_shares": {"O": 0.39, "Si": 0.0, "Hf": 0.6, "Be": 0.01, "Y": 0.0}, "threshold_shift_V": -0.398, "largest_force_left_eV_per_angstrom": 0.066, "dopants": {"Be": {"effective_coordination_number": 3.28, "oxygen_bond_angstrom": 1.574, "share_of_its_oxygens_on_Si": 0.21, "share_of_its_oxygens_on_Hf": 0.79}, "Y": {"effective_coordination_number": 4.62, "oxygen_bond_angstrom": 2.238, "share_of_its_oxygens_on_Si": 0.3, "share_of_its_oxygens_on_Hf": 0.8}}, "Si_O_Si_bridges": 43, "oxygens_on_one_Si": 10, "O_O_bonds": 0}, "structure_from_the_learned_potentials": {"cell_angstrom": [10.5, 10.5, 28.0], "elements": "O O O O O Si Si O O O O O O O Si O O Si O O O Si Si Si Si O O Si O O O Si O Si O O O O O O O Si O O O Si O Si O O Si Si O O Si O Si O O Si Si O O O Si O Si O O Si O Si Hf Hf Hf Hf Hf O O O O Hf O O Hf O Hf Hf Hf O O O O Hf O Hf O O O O O O O O O O O O O O O Hf Hf O Hf O Hf O O O Hf O Hf O O O O Hf O Hf O Hf Hf Hf O O O O O O O O O Hf O O Be Y O O Be Be O Be Y O Be O Be O O", "tags": "11101111001111100001111010001011000001101101100001000001001011000110000121212121212221212211122211122221221121121221221211112211111121221221221111111111111111111", "positions_angstrom": [[1.028, 8.084, 14.454], [2.578, 7.529, 10.439], [1.98, 4.959, 10.157], [6.349, 4.383, 5.793], [7.001, 9.017, 9.303], [0.336, 8.042, 12.993], [2.099, 6.193, 11.267], [2.886, 5.436, 12.429], [3.03, 7.819, 6.145], [0.044, 4.913, 8.524], [10.324, 0.272, 9.998], [7.822, 2.872, 12.203], [8.359, 10.044, 11.619], [7.293, 5.099, 11.252], [4.672, 0.015, 13.722], [4.617, 9.996, 6.314], [5.6, 1.878, 5.799], [1.66, 4.864, 8.58], [2.139, 3.711, 7.548], [0.772, 6.846, 12.002], [7.32, 7.742, 11.576], [6.56, 3.655, 11.545], [2.489, 8.827, 9.481], [7.954, 4.515, 6.057], [6.43, 6.43, 11.006], [3.749, 8.804, 8.494], [10.024, 2.492, 7.479], [2.183, 3.877, 5.927], [6.278, 2.929, 10.106], [4.959, 3.397, 7.873], [0.358, 9.563, 12.368], [9.348, 3.048, 11.654], [3.728, 3.622, 5.497], [8.817, 10.15, 6.194], [9.662, 0.844, 5.462], [1.021, 2.878, 5.331], [1.15, 9.013, 8.492], [9.999, 1.596, 12.128], [6.337, 6.555, 9.39], [2.187, 6.271, 7.985], [10.331, 3.964, 12.576], [3.248, 0.935, 11.074], [5.723, 0.973, 8.272], [9.422, 8.408, 9.898], [2.535, 10.17, 10.367], [6.803, 7.678, 8.344], [1.872, 5.429, 5.518], [10.202, 9.527, 8.976], [5.679, 7.827, 7.175], [4.205, 0.267, 12.201], [5.149, 3.364, 6.245], [10.038, 2.383, 5.851], [9.385, 9.998, 7.695], [8.171, 4.303, 7.673], [5.798, 0.552, 6.69], [3.955, 1.83, 9.925], [9.48, 3.697, 8.421], [8.848, 3.365, 5.311], [6.391, 1.609, 16.943], [4.233, 8.568, 6.98], [7.999, 8.841, 10.567], [9.32, 3.218, 10.006], [7.244, 10.468, 6.31], [8.555, 5.945, 5.541], [9.135, 7.288, 6.26], [2.232, 1.925, 11.812], [5.227, 2.302, 9.062], [8.223, 7.359, 7.619], [0.26, 7.228, 6.438], [1.817, 6.752, 6.473], [8.934, 8.699, 5.459], [9.931, 0.116, 11.554], [0.958, 1.349, 22.253], [4.963, 4.688, 18.542], [3.553, 3.099, 21.168], [10.314, 8.168, 18.535], [8.801, 6.599, 21.144], [3.676, 3.022, 19.121], [2.436, 4.848, 20.872], [3.536, 9.873, 14.787], [7.681, 4.85, 20.86], [4.979, 1.382, 18.484], [4.923, 3.103, 22.641], [7.366, 10.093, 22.678], [6.218, 1.347, 22.264], [1.618, 8.61, 17.628], [3.554, 6.601, 21.165], [7.501, 3.38, 17.434], [8.799, 10.099, 21.144], [2.11, 3.096, 22.689], [9.03, 4.667, 16.778], [5.763, 9.328, 13.704], [9.304, 7.672, 13.402], [6.218, 4.849, 22.261], [10.168, 3.098, 22.62], [0.962, 4.846, 22.254], [9.475, 7.805, 16.754], [6.298, 10.28, 18.968], [1.088, 6.493, 18.934], [4.963, 1.355, 20.682], [4.963, 8.349, 20.681], [7.367, 6.599, 22.675], [2.108, 6.599, 22.681], [3.97, 7.86, 16.71], [7.682, 8.348, 20.857], [10.21, 1.352, 20.663], [6.183, 3.011, 18.954], [9.05, 3.248, 19.012], [10.211, 8.353, 20.665], [5.749, 4.029, 16.448], [3.267, 4.693, 17.348], [6.219, 8.346, 22.259], [7.468, 8.379, 13.885], [7.366, 3.1, 22.677], [0.962, 8.35, 22.252], [4.059, 6.65, 18.966], [3.551, 10.102, 21.164], [4.922, 10.102, 22.636], [0.981, 1.361, 14.503], [2.107, 10.099, 22.685], [2.503, 6.585, 17.438], [9.003, 6.579, 19.015], [4.451, 2.875, 15.42], [6.803, 5.382, 18.264], [10.169, 6.6, 22.619], [4.922, 6.6, 22.641], [3.598, 10.079, 18.928], [5.142, 8.557, 18.41], [3.576, 1.993, 16.966], [1.431, 2.824, 13.322], [0.912, 5.685, 16.57], [10.389, 4.848, 18.342], [8.799, 3.1, 21.145], [10.286, 1.522, 18.489], [2.435, 1.351, 20.87], [10.21, 4.847, 20.667], [8.834, 1.554, 17.127], [2.437, 8.352, 20.871], [4.961, 4.854, 20.682], [1.254, 0.487, 17.627], [10.166, 10.105, 22.618], [7.682, 1.348, 20.866], [5.391, 9.814, 16.778], [7.468, 10.459, 17.285], [7.52, 6.942, 15.186], [2.873, 3.516, 14.477], [2.679, 3.182, 17.843], [1.414, 10.079, 15.427], [7.042, 7.971, 17.753], [1.074, 3.178, 18.203], [4.385, 5.181, 12.324], [4.385, 9.099, 15.883], [5.171, 1.402, 14.351], [7.913, 7.958, 16.369], [9.79, 6.229, 15.269], [9.239, 10.025, 18.808], [2.232, 9.947, 18.183], [5.24, 3.874, 12.426], [7.612, 6.615, 18.319], [7.902, 9.435, 15.561], [5.104, 6.453, 11.834]]}, "structure_after_r2SCAN": {"cell_angstrom": [10.5, 10.5, 28.0], "elements": "O O O O O Si Si O O O O O O O Si O O Si O O O Si Si Si Si O O Si O O O Si O Si O O O O O O O Si O O O Si O Si O O Si Si O O Si O Si O O Si Si O O O Si O Si O O Si O Si Hf Hf Hf Hf Hf O O O O Hf O O Hf O Hf Hf Hf O O O O Hf O Hf O O O O O O O O O O O O O O O Hf Hf O Hf O Hf O O O Hf O Hf O O O O Hf O Hf O Hf Hf Hf O O O O O O O O O Hf O O Be Y O O Be Be O Be Y O Be O Be O O", "tags": "11101111001111100001111010001011000001101101100001000001001011000110000121212121212221212211122211122221221121121221221211112211111121221221221111111111111111111", "positions_angstrom": [[1.151, 7.957, 14.183], [2.676, 7.483, 10.385], [2.044, 4.911, 10.138], [6.349, 4.383, 5.793], [6.992, 9.011, 9.29], [0.365, 8.003, 12.795], [2.133, 6.179, 11.205], [2.874, 5.517, 12.442], [3.03, 7.819, 6.145], [0.044, 4.913, 8.524], [10.261, 0.29, 9.974], [7.723, 2.811, 12.215], [8.337, 9.977, 11.606], [7.19, 4.984, 11.201], [4.746, -0.017, 13.361], [4.617, 9.996, 6.314], [5.6, 1.878, 5.799], [1.66, 4.864, 8.58], [2.139, 3.711, 7.548], [0.731, 6.827, 11.75], [7.357, 7.625, 11.447], [6.43, 3.592, 11.634], [2.482, 8.786, 9.462], [7.954, 4.515, 6.057], [6.404, 6.353, 10.928], [3.749, 8.804, 8.494], [10.024, 2.492, 7.479], [2.183, 3.877, 5.927], [5.971, 2.837, 10.266], [4.959, 3.397, 7.873], [0.363, 9.589, 12.311], [9.234, 3.06, 11.651], [3.728, 3.622, 5.497], [8.817, 10.15, 6.194], [9.662, 0.844, 5.462], [1.021, 2.878, 5.331], [1.15, 9.013, 8.492], [9.916, 1.61, 12.087], [6.32, 6.506, 9.325], [2.187, 6.271, 7.985], [10.175, 3.989, 12.615], [3.158, 0.913, 10.919], [5.723, 0.973, 8.272], [9.438, 8.386, 9.872], [2.42, 10.096, 10.374], [6.803, 7.678, 8.344], [1.872, 5.429, 5.518], [10.202, 9.527, 8.976], [5.679, 7.827, 7.175], [4.348, 0.312, 11.831], [5.149, 3.364, 6.245], [10.038, 2.383, 5.851], [9.385, 9.998, 7.695], [8.171, 4.303, 7.673], [5.798, 0.552, 6.69], [3.689, 1.795, 9.665], [9.48, 3.697, 8.421], [8.848, 3.365, 5.311], [6.453, 1.539, 16.512], [4.233, 8.568, 6.98], [8.011, 8.795, 10.522], [9.25, 3.231, 10.003], [7.244, 10.468, 6.31], [8.555, 5.945, 5.541], [9.135, 7.288, 6.26], [2.158, 1.816, 11.768], [5.094, 2.265, 9.04], [8.223, 7.359, 7.619], [0.26, 7.228, 6.438], [1.817, 6.752, 6.473], [8.934, 8.699, 5.459], [9.891, 0.121, 11.531], [1.021, 1.281, 21.779], [5.027, 4.641, 18.066], [3.615, 3.032, 20.694], [10.376, 8.086, 18.072], [8.863, 6.531, 20.671], [3.722, 2.971, 18.644], [2.499, 4.78, 20.399], [3.561, 9.894, 14.374], [7.744, 4.782, 20.386], [5.027, 1.332, 18.025], [4.986, 3.036, 22.168], [7.428, 10.026, 22.204], [6.28, 1.28, 21.79], [1.685, 8.542, 17.171], [3.616, 6.533, 20.692], [7.561, 3.285, 17.007], [8.861, 10.031, 20.67], [2.172, 3.029, 22.216], [9.071, 4.55, 16.32], [5.746, 9.217, 13.382], [9.338, 7.636, 13.152], [6.28, 4.781, 21.788], [10.23, 3.031, 22.146], [1.025, 4.779, 21.781], [9.561, 7.651, 16.318], [6.326, 10.212, 18.511], [1.154, 6.413, 18.42], [5.025, 1.288, 20.209], [5.026, 8.282, 20.208], [7.429, 6.532, 22.202], [2.171, 6.532, 22.208], [4.014, 7.778, 16.182], [7.745, 8.281, 20.384], [10.272, 1.285, 20.19], [6.233, 2.956, 18.513], [9.119, 3.185, 18.556], [10.273, 8.285, 20.191], [5.828, 3.988, 16.014], [3.334, 4.629, 16.856], [6.282, 8.279, 21.786], [7.481, 8.312, 13.614], [7.428, 3.032, 22.204], [1.024, 8.282, 21.779], [4.103, 6.598, 18.468], [3.614, 10.034, 20.691], [4.984, 10.034, 22.163], [0.836, 1.306, 14.426], [2.17, 10.032, 22.212], [2.551, 6.498, 16.903], [9.075, 6.489, 18.56], [4.575, 2.865, 14.938], [6.868, 5.324, 17.833], [10.231, 6.532, 22.146], [4.985, 6.533, 22.168], [3.673, 9.994, 18.46], [5.194, 8.476, 17.919], [3.69, 1.948, 16.484], [1.302, 2.73, 13.259], [0.95, 5.548, 16.079], [10.457, 4.77, 17.871], [8.862, 3.032, 20.671], [10.358, 1.468, 18.033], [2.497, 1.284, 20.396], [10.273, 4.78, 20.193], [8.898, 1.489, 16.689], [2.5, 8.285, 20.398], [5.023, 4.786, 20.208], [1.344, 0.408, 17.274], [10.229, 10.037, 22.145], [7.744, 1.281, 20.393], [5.493, 9.693, 16.285], [7.536, 10.393, 16.885], [7.52, 6.851, 14.855], [2.84, 3.402, 14.202], [2.758, 3.114, 17.339], [1.48, 9.962, 15.117], [7.136, 7.911, 17.362], [1.143, 3.107, 17.706], [4.359, 5.243, 12.412], [4.467, 9.016, 15.379], [5.328, 1.341, 13.961], [8.021, 7.871, 16.005], [9.78, 6.0, 14.817], [9.292, 9.95, 18.339], [2.301, 9.846, 17.78], [5.225, 3.923, 12.668], [7.68, 6.544, 17.89], [8.031, 9.357, 15.207], [5.102, 6.425, 11.785]]}, "run_times": ["melt and quench of 2 cells with the learned potential PET-MAD, 64 runs (161 atoms): 2,073 to 7,025 s each on 4 vCPUs (AMD EPYC, Intel Xeon).", "r²SCAN relaxation, 128 runs (161 atoms): 112 to 794 s each on 16 vCPUs (AMD EPYC, Intel Xeon).", "HSE06 single point, 4 runs (161 atoms): 350 to 705 s each on 16 vCPUs (AMD EPYC, Intel Xeon)."]}